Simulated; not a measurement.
{"formula": "Sc8Cu2In", "space_group": "C2/m", "property": "Bader charges", "method": {"name": "r²SCAN, with Bader's analysis of the density", "program": "our DFT code", "known_error": "In our tests on over 100 crystals, our DFT code's and VASP's mean charges of an element differed by 0.01 e in the median, and by about 0.3 e at most, in perchlorates, where our DFT code's match a calculation with all the electrons."}, "notes": ["Sites are numbered by element in the order of the structure's list, and are given only where an element's atoms differ by 0.05 e or more.", "A Bader charge is not an oxidation state: in a salt it's usually smaller, and in an alloy it also counts how the atoms share the space.", "Our own script averages the atoms' charges, and gives any maximum of the density on a bond between two like atoms of a non-metal or metalloid to those atoms.", "Electrons between the atoms, as in an electride, count as an atom's unless the density has a maximum there."], "caution": "The crystal's structure or ground state is in some doubt; see the notes after the results.", "structure": {"cell": {"a": 15.656, "b": 4.632, "c": 7.216, "beta": 115.2}, "sites": [["Sc", "4i", 0.1035, 0, 0.477], ["Sc", "4i", 0.1868, 0, 0.9752], ["Sc", "4i", 0.3228, 0, 0.7326], ["Sc", "4i", 0.4519, 0, 0.2529], ["Cu", "4i", 0.3097, 0, 0.3532], ["In", "2a", 0, 0, 0]], "relaxed_in": "r²SCAN", "starting_structure": "a calculated one from the Alexandria database"}, "values": {"mean_charges_e": {"Sc": 1.02, "Cu": -2.75, "In": -2.49}, "charges_of_unlike_sites_e": {"Sc1": 1.06, "Sc2": 1.05, "Sc3": 0.91, "Sc4": 1.05}, "mean_basin_volumes_Å3": {"Sc": 16.0, "Cu": 32.1, "In": 43.2}, "electrons_outside_the_atoms_per_formula_unit": 0.15}, "ground_state": {"method": "r²SCAN", "program": "our DFT code", "energy_above_hull_meV_per_atom": 45, "magnetic_order": "ferromagnetic", "kind_of_order_is_decided_in_this_method": false}, "notes_on_the_results": {"notes": ["The density has maxima away from the nuclei, whose 0.15 electrons per formula unit belong to no atom.", "The remaining notes are on the crystal's structure and ground state.", "The magnetic order is undecided, since the lowest states are too close to rank with confidence. DFT often gives a metal weak moments that the real one lacks, so this one's may not be real."]}, "run_times": {"this_property": ["Our DFT code, r²SCAN single point with Bader charges (11 atoms, 384 k-points, spin-polarised): 58 s on 16 vCPUs (AMD EPYC)."]}}